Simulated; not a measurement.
{"formula": "La2TiVO6", "space_group": "P2_1/c", "property": "lattice thermal conductivity", "of": {"temperature_K": 600}, "method": {"name": "the phonons' Boltzmann equation with three-phonon, four-phonon and isotope scattering but none by spins, and wave-like tunnelling between branches, on forces from r²SCAN+U", "program": "The DFT code, phono3py 4.13 and FourPhonon 1.3, with our own scripts for the force constants", "known_error": "In our test of r²SCAN near 300 K on 7 crystals with such strongly damped phonons, it was typically a factor of 1.4 from the measured value, and mostly too low. None of those was a metal or a magnet, or held hydrogen."}, "notes": ["The crystal is taken as perfectly ordered, and any mixing of its elements on one kind of site, as in a solid solution, would usually lower the conductivity, and greatly if their masses differ widely.", "The conductivity is a mean over directions, for the perfect lattice as it is at 0 K, whether or not that survives to this temperature.", "The force constants were fitted to the forces in 70 randomly displaced supercells, with Born charges found by perturbation theory with PBEsol+U, on the crystal as relaxed in that, with a U of 2.4 eV on V.", "The forces are those of the antiferromagnetic state that was calculated, at 0 K. Heat that the spins carry is left out, and so is their scattering of phonons. That scattering would lower the lattice's part, above all where the spins are disordered. In our test at 300 K, MnF₂, MnO and MnTe, and NiO and Fe₂O₃ with a U, came out at 0.7 to 1.4 times their measured conductivities, but Cr₂O₃ at 3.4 times.", "The strongest bonds set the cubic forces' share, which says little of a loosely held atom.", "The carriers' medians are weighted by the heat that each mode carries, and that of the free path needn't be the product of the other two. These medians follow whichever modes still carry the heat, so more scattering can raise them.", "Branches are counted from the lowest at each wavevector.", "The phonons' mesh has 315 wavevectors, and a listed mode's share of the heat is that of all its equivalent wavevectors together. The modes nearest Γ also stand for the longer waves that the mesh misses, so their shares, and those of the lowest frequencies, depend on the mesh.", "Tunnelling between branches is in the conductivity, and is left out of the shares of the heat and of the medians.", "The heat capacity and the diffusivity too are the vibrations' alone.", "Wavevectors q are in the reciprocal axes of the conventional cell.", "The remaining notes are on the crystal's structure and ground state.", "In our tests on oxides, the gap in r²SCAN with a U missed measured ones by 0.5 eV on average, and was about as often too wide as too narrow.", "r²SCAN+U can choose the wrong magnetic order, or give one to a crystal that really has none."], "caution": "Some of these results are doubtful; see the notes after them.", "values": {"conductivity_W_per_m_K": 2.6, "conductivity_by_axis_W_per_m_K": {"a": 2.8, "b": 2.3, "c": 2.9}, "principal_conductivities_W_per_m_K": [2.3, 2.7, 2.9], "isotopically_pure_conductivity_W_per_m_K": 2.6, "conductivity_in_100_nm_grains_W_per_m_K": 2.0, "conductivity_by_axis_within_one_100_nm_grain_W_per_m_K": {"a": 2.1, "b": 1.8, "c": 2.1}, "frequency_below_which_heat_is_carried_in_100_nm_grains_cm-1": {"50%": 59, "90%": 245}, "percent_of_heat_by_the_lowest_three_branches_in_100_nm_grains": 73, "lattice_thermal_diffusivity_mm2_per_s": 0.83, "isochoric_heat_capacity_MJ_per_m3_K": 3.14, "heat_carriers": {"median_free_path_nm": 28, "median_speed_km_per_s": 3.2, "median_lifetime_ps": 9.3, "percent_of_heat_capacity_that_carries_half_the_heat": 0.28}, "frequency_below_which_heat_is_carried_cm-1": {"50%": 52, "90%": 199}, "percent_of_heat_by_frequency_cm-1": {"0 to 50": 43, "50 to 100": 41, "100 to 150": 4, "150 to 200": 3, "200 to 250": 3, "250 to 300": 2, "over 300": 5}, "percent_of_heat_by_branch": {"1": 28, "2": 26, "3": 27, "4": 1, "5": 2, "6": 1, "7 to 60": 16}, "modes_that_carry_the_most_heat": [{"branch": 3, "at": "q = (1/9, 0, −1/5)", "equivalent_wavevectors": 2, "frequency_cm-1": 50, "speed_km_per_s": 6.3, "lifetime_ps": 21, "percent_of_heat": 7.2}, {"branch": 3, "at": "q = (1/9, 0, 0)", "equivalent_wavevectors": 2, "frequency_cm-1": 52, "speed_km_per_s": 6.1, "lifetime_ps": 16, "percent_of_heat": 5.4}, {"branch": 3, "at": "q = (0, 0, 1/5)", "equivalent_wavevectors": 2, "frequency_cm-1": 55, "speed_km_per_s": 6.2, "lifetime_ps": 11, "percent_of_heat": 4.1}, {"branch": 1, "at": "q = (0, 0, 1/5)", "equivalent_wavevectors": 2, "frequency_cm-1": 29, "speed_km_per_s": 3.4, "lifetime_ps": 29, "percent_of_heat": 3.2}, {"branch": 1, "at": "q = (0, 1/7, 0)", "equivalent_wavevectors": 2, "frequency_cm-1": 30, "speed_km_per_s": 3.4, "lifetime_ps": 22, "percent_of_heat": 2.8}, {"branch": 3, "at": "q = (0, 1/7, 0)", "equivalent_wavevectors": 2, "frequency_cm-1": 47, "speed_km_per_s": 4.8, "lifetime_ps": 10, "percent_of_heat": 2.6}, {"branch": 2, "at": "q = (1/9, 1/7, −1/5)", "equivalent_wavevectors": 4, "frequency_cm-1": 42, "speed_km_per_s": 3.4, "lifetime_ps": 13, "percent_of_heat": 2.5}, {"branch": 2, "at": "q = (0, 1/7, 0)", "equivalent_wavevectors": 2, "frequency_cm-1": 32, "speed_km_per_s": 3.6, "lifetime_ps": 17, "percent_of_heat": 2.5}], "heat_capacity_weighted_anharmonic_linewidth_percent_of_frequency": 5.4, "cubic_forces_at_classical_thermal_displacements_percent_of_harmonic": 21, "four_phonon_percent_of_heat_carrying_phonons_scattering": 7, "tunnelling_percent_of_conductivity": 23}, "structure": {"cell": {"a": 5.577, "b": 5.636, "c": 9.668, "beta": 125.15}, "sites": [["La", "4e", 0.2431, 0.0389, 0.7506], ["Ti", "2a", 0, 0, 0], ["V", "2d", 0.5, 0, 0.5], ["O", "4e", 0.1579, 0.2184, 0.4562], ["O", "4e", 0.2396, 0.7032, 0.4586], ["O", "4e", 0.3223, 0.0203, 0.2419]], "relaxed_in": "r²SCAN+U (U = 1.4 eV on Ti and 1 eV on V)", "starting_structure": "a calculated one from the Alexandria database"}, "ground_state": {"method": "r²SCAN+U", "program": "dft", "energy_above_hull_meV_per_atom": 0, "magnetic_order": "antiferromagnetic"}, "notes_on_the_results": {"notes": ["The direction of the lowest principal value lies along b.", "The conductivity would be 6% higher without four-phonon scattering, and unchanged in the relaxation-time approximation.", "Our own correction for the longest sound waves, which phono3py's mesh samples poorly, gives 17% of the conductivity.", "The grains' walls are taken to scatter every phonon. The conductivity in grains includes 0.59 W/(m K) of tunnelling, which was calculated again with the walls' scattering added to the modes' widths. The values by axis within one grain include tunnelling.", "Tunnelling isn't calculated again for the mean values without four-phonon scattering and with one isotope of each element, but is held at 0.59 W/(m K).", "By the fitted force constants, the lowest optical mode at Γ is 83 cm⁻¹, with 93% of its kinetic energy on La; and the lowest mode of the waves that double the cell, at q = (0, 0, 1/2), is 68 cm⁻¹, with 74% of its kinetic energy on La and 14% on O. A mode can be low because its atoms are heavy, so these shares needn't show which atom is held most loosely.", "At 600 K its phonons are strongly damped. Heat then also shifts their frequencies, which is left out, and can change the value by a third or more.", "A separate calculation of its harmonic spectrum, by frozen waves, found no imaginary mode at its own wavevectors.", "The remaining notes are on the crystal's structure and ground state.", "The lowest calculated mixture of competing phases rests on the fitted energy of V, with which that metal's compounds are usually off by 0.1 eV for each of its atoms, and seldom by over 0.3. Alloys and other metal-rich compounds of V are left out in r²SCAN+U, and one of them might lower the mixture."]}, "run_times": {"this_property": ["Drawing of randomly displaced supercells: 2 s on 4 vCPUs (AMD EPYC).", "r²SCAN+U single point, 74 runs (spin-polarised): from 23 s (60 atoms, 12 k-points) to 2.4 min (100 atoms, 12 k-points) on 16 vCPUs, summing to 71 min.", "PBEsol+U single point (20 atoms, 36 k-points, spin-polarised): 34 s on 4 vCPUs (AMD EPYC).", "PBEsol+U single point, 2 runs (20 atoms, spin-polarised): 26 s (150 k-points) and 34 s (192 k-points) on 16 vCPUs.", "PBEsol+U relaxation (20 atoms, 72 k-points, spin-polarised, 6 steps): 27 s on 16 vCPUs (AMD EPYC).", "PBEsol+U single point with band energies, 3 runs (20 atoms, 150 k-points, spin-polarised): from 24 s (bands at 17 k-points) to 53 s (bands at 278 k-points) on 16 vCPUs (AMD EPYC), summing to 1.9 min.", "PBEsol+U DFPT permittivity and Born charges with their ground state (20 atoms, 96 k-points, further k-points of its own for the field's response, spin-polarised): 4.8 min on 16 vCPUs (AMD EPYC).", "phono3py and FourPhonon, phonon Boltzmann transport with three-phonon scattering and randomly sampled four-phonon processes, after a fit of force constants to given forces (20 atoms, 315 three-phonon q-points): 4.1 min on 16 vCPUs (Intel Xeon).", "Together these used 22 vCPU-hours."]}}